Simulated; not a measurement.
{"formula": "AgGaSiSe4", "space_group": "I-4", "property": "point defect", "of": {"defect": "Mg on Ga's site"}, "method": {"name": "r²SCAN+rVV10 supercell at one k-point, searched from several starting structures in PBEsol, corrected for its size, and set against HSE06's band edges", "program": "VASP 6.6.1, with our DFT code for the band edges and the permittivity, and pydefect 0.10.1 for the correction", "known_error": "Twenty-four acceptors' levels were 0.26 eV from measured ones on average, and mostly too deep; formation energies were 0.5 eV off for Schottky and Frenkel pairs, nearly all in halides, and a like calculation of neutral oxygen vacancies was 0.8 eV off."}, "notes": ["Charges from +1 to −1 were calculated, in a supercell of 56 atoms whose images lie 11.5 Å apart. There, at one mean-value k-point, away from Γ, VASP relaxed seven defect structures with PBEsol, and then, with r²SCAN+rVV10, the best at each charge that the defect held. A relaxation stops, often at its first step in the second functional, once it is predicted to gain under 4 meV more in the first or 8 meV in the second, and that gain is counted. One that runs out of steps may have up to 50 meV left. The size correction (after Kumagai and Oba) uses a static permittivity of 9.3 to 10.0 by axis.", "The remaining notes are on the crystal's structure and ground state.", "r²SCAN+rVV10 puts Cu's and Ag's filled d levels too high, so such a compound's gap is typically 0.6 to 1.1 eV too narrow, and can close."], "caution": "Some of these results are doubtful; see the notes after them.", "structure": {"cell": {"a": 5.749, "c": 10.253}, "sites": [["Ag", "2a", 0, 0, 0], ["Ga", "2c", 0, 0.5, 0.25], ["Si", "2b", 0, 0, 0.5], ["Se", "8g", 0.2146, 0.2336, 0.6346]], "relaxed_in": "r²SCAN+rVV10", "starting_structure": "a guess, made by putting other elements into a structure that a learned potential had relaxed, and scaling its cell"}, "values": {"host_band_gap_eV": 2.64, "stable_charges": [0, -1], "transition_levels": [{"charges": "0/-1", "above_valence_band_eV": 0.14, "below_conduction_band_eV": 2.5, "kind": "shallow acceptor"}], "formation_energy_with_fermi_level_at_valence_band_top_eV": {"0": 1.18, "-1": 1.32}, "formation_energy_with_fermi_level_in_mid_gap_eV": -0.01, "growth_for_these_energies": {"favours_the_defect": "most", "chemical_potentials_from_elements_at_0_K_eV": {"Mg": -3.02, "Ga": -1.85}, "in_equilibrium_with": ["solid SiSe₂ (structure by analogy)", "solid AgSe₂ (structure by analogy)", "solid Ag₈SiSe₆ from Alexandria", "solid Mg₂SiSe₄ from the Materials Project"]}}, "ground_state": {"method": "r²SCAN+rVV10", "program": "our DFT code", "energy_above_hull_meV_per_atom": 0, "magnetic_order": "none"}, "notes_on_the_results": {"notes": ["Aligned by the mean electrostatic potential, HSE06's valence-band top lies 0.38 eV below r²SCAN+rVV10's, and its conduction-band bottom 0.24 eV above r²SCAN+rVV10's, whose gap is 2.02 eV with the supercell's settings. Unless it is said below, a deep level stays put while those edges move, so its depth changes by that edge's shift.", "The level (0/−1) is shallow: no deeper state of its hole was found by a search that began in PBEsol, and a hydrogen-like model with a calculated band mass of 0.9 free-electron masses binds it by roughly 0.14 eV.", "At a charge of −1, it has 4 Se at 2.56 Å, where Ga had 4 Se at 2.43 Å.", "With the Fermi level less than 1.33 eV below the conduction-band bottom its energy is below zero, so it would form until it had pushed the Fermi level back.", "Only the nearest neighbours are listed, so longer bonds may be left out. HSE06 often makes so wide a gap too narrow, by a few tenths of an eV or, in the widest, by over 2 eV, so levels may lie further from one edge or both than is given, and one just inside the true gap may be missed. The edges' error also passes into the formation energies of charged states, and of those with a shallow or localised carrier."]}, "run_times": {"this_property": ["Our DFT code, r²SCAN single point, 2 runs (7 atoms): 9 s (4×4×4 k-mesh) and 13 s (245 k-points) on 4 vCPUs (AMD EPYC).", "Our DFT code, r²SCAN single point with band energies, 2 runs (7 atoms, 4×4×4 k-mesh): 8 s (bands at 13 k-points) and 14 s (bands at 63 k-points) on 4 vCPUs (AMD EPYC).", "Our DFT code, HSE06 single point with band energies (7 atoms, 4×4×4 k-mesh, bands at 3 k-points): 2.2 min on 16 vCPUs (Intel Xeon).", "Our DFT code, r²SCAN single point with band energies (7 atoms, 5×5×5 k-mesh, bands at 4 k-points): 14 s on 4 vCPUs (Intel Xeon).", "Our DFT code, r²SCAN DFPT Γ-point phonons, permittivity and Born charges with their ground state (7 atoms, 5×5×5 k-mesh, further k-points of its own for the field's response): 51 s on 16 vCPUs (Intel Xeon).", "pydefect, finite-size charge corrections, 6 runs: 2 to 3 s each on 4 vCPUs, summing to 14 s.", "Its runs, timed or not, include those on the perfect crystal, and any on an element, but not those behind its hull of competing phases."]}}